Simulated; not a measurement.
{"formula": "CaZn2(BO3)2", "space_group": "P-3", "property": "infrared spectrum", "method": {"name": "r²SCAN+rVV10, from the harmonic vibrations at Γ and the Born charges, with the response to a field in r²SCAN", "program": "dft", "known_error": "In our tests of r²SCAN on 200 measured infrared and Raman lines of 41 crystals, half of the frequencies were within 1.6% and nine in ten within 7%, soft ones worst, but no intensity was compared with a measurement."}, "notes": ["By symmetry, the optical modes are 5Ag + 5Eg, seen in Raman spectra alone; and 5Au + 5Eu, seen in infrared spectra alone.", "Only a few kinds of bond are examined in naming a mode's motion, so it may also stretch others.", "The lines are at their harmonic, transverse frequencies. Stability away from Γ wasn't calculated. Intensities are areas, averaged over directions and for a mole of the formula as it's written. A relative one has the largest as 100, and is null where symmetry forbids the line. Brackets give the direction of the field that is absorbed. Only the main shares of the kinetic energy are given.", "The remaining notes are on the crystal's structure and ground state.", "The gap in r²SCAN+rVV10 is typically 20 to 30% too narrow, by our tests."], "structure": {"cell": {"a": 5.063, "c": 5.796}, "sites": [["Ca", "1a", 0, 0, 0], ["Zn", "2d", "1/3", "2/3", 0.2952], ["B", "2d", "1/3", "2/3", 0.757], ["O", "6g", 0.0623, 0.3948, 0.7563]], "relaxed_in": "r²SCAN+rVV10", "starting_structure": "a calculated one from the Alexandria database"}, "values": {"infrared_active_lines": 10, "strongest_line_cm-1": 1246, "its_intensity_km_per_mol": 5258, "total_intensity_km_per_mol": 7701, "highest_polar_longitudinal_frequency_cm-1": 1377, "lines": [{"frequency_cm-1": 69, "symmetry": "Eu (⊥ c)", "relative_intensity": 0, "raman_active": false, "kinetic_energy": "O 87%", "motion": "turns BO₃ groups"}, {"frequency_cm-1": 82, "symmetry": "Eg", "relative_intensity": null, "raman_active": true, "kinetic_energy": "Zn 55%, O 37%"}, {"frequency_cm-1": 93, "symmetry": "Ag", "relative_intensity": null, "raman_active": true, "kinetic_energy": "Zn 98%"}, {"frequency_cm-1": 123, "symmetry": "Au (∥ c)", "relative_intensity": 5, "raman_active": false, "kinetic_energy": "Zn 51%, O 42%"}, {"frequency_cm-1": 217, "symmetry": "Eg", "relative_intensity": null, "raman_active": true, "kinetic_energy": "O 91%", "motion": "turns BO₃ groups"}, {"frequency_cm-1": 249, "symmetry": "Au (∥ c)", "relative_intensity": 3, "raman_active": false, "kinetic_energy": "Ca 75%, O 21%"}, {"frequency_cm-1": 249, "symmetry": "Eu (⊥ c)", "relative_intensity": 0, "raman_active": false, "kinetic_energy": "Ca 59%, Zn 28%"}, {"frequency_cm-1": 259, "symmetry": "Ag", "relative_intensity": null, "raman_active": true, "kinetic_energy": "O 84%, B 15%", "motion": "shifts BO₃ groups"}, {"frequency_cm-1": 348, "symmetry": "Eu (⊥ c)", "relative_intensity": 25, "raman_active": false, "kinetic_energy": "O 52%, Zn 22%, Ca 15%"}, {"frequency_cm-1": 354, "symmetry": "Eg", "relative_intensity": null, "raman_active": true, "kinetic_energy": "O 56%, Zn 33%"}, {"frequency_cm-1": 425, "symmetry": "Au (∥ c)", "relative_intensity": 2, "raman_active": false, "kinetic_energy": "O 88%", "motion": "turns BO₃ groups"}, {"frequency_cm-1": 442, "symmetry": "Ag", "relative_intensity": null, "raman_active": true, "kinetic_energy": "O 93%", "motion": "turns BO₃ groups"}, {"frequency_cm-1": 675, "symmetry": "Eu (⊥ c)", "relative_intensity": 4, "raman_active": false, "kinetic_energy": "O 88%", "motion": "bends BO₃ groups"}, {"frequency_cm-1": 676, "symmetry": "Eg", "relative_intensity": null, "raman_active": true, "kinetic_energy": "O 89%", "motion": "bends BO₃ groups"}, {"frequency_cm-1": 708, "symmetry": "Au (∥ c)", "relative_intensity": 5, "raman_active": false, "kinetic_energy": "B 84%, O 16%", "motion": "bends BO₃ groups"}, {"frequency_cm-1": 714, "symmetry": "Ag", "relative_intensity": null, "raman_active": true, "kinetic_energy": "B 78%, O 21%", "motion": "bends BO₃ groups"}, {"frequency_cm-1": 965, "symmetry": "Ag", "relative_intensity": null, "raman_active": true, "kinetic_energy": "O 100%", "motion": "stretches B–O symmetrically"}, {"frequency_cm-1": 969, "symmetry": "Au (∥ c)", "relative_intensity": 0, "raman_active": false, "kinetic_energy": "O 100%", "motion": "stretches B–O symmetrically"}, {"frequency_cm-1": 1246, "symmetry": "Eu (⊥ c)", "relative_intensity": 100, "raman_active": false, "kinetic_energy": "B 72%, O 28%", "motion": "stretches B–O antisymmetrically"}, {"frequency_cm-1": 1262, "symmetry": "Eg", "relative_intensity": null, "raman_active": true, "kinetic_energy": "B 73%, O 27%", "motion": "stretches B–O antisymmetrically"}]}, "ground_state": {"method": "r²SCAN+rVV10", "program": "dft", "energy_above_hull_meV_per_atom": 122, "magnetic_order": "none"}, "notes_on_the_results": {"notes": ["The Born charges, as means over directions and each element's atoms, are 2.46 for Ca, 2.07 for Zn, 2.04 for B and −1.78 for O. A line's dipole needn't follow from the mean Born charges, since their principal values run from 0.62 to 2.76 for B and from −2.67 to −1.07 for O."]}, "run_times": {"this_property": ["r²SCAN+rVV10 finite-difference Γ-point phonons with their ground state (11 atoms, 81 k-points): 26 s on 16 vCPUs (Intel Xeon).", "r²SCAN DFPT permittivity and Born charges with their ground state (11 atoms, 81 k-points, further k-points of its own for the field's response): 12 s on 16 vCPUs (Intel Xeon).", "Together these used 10 vCPU-minutes."]}}